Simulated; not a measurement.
{"formula": "FrAlO2", "space_group": "Fd-3m", "property": "relaxed structure and formation energy", "method": {"name": "r²SCAN", "program": "dft", "known_error": "On oxides and halides in our tests, it missed measured formation enthalpies by 0.07 eV per atom and volumes by 1% on average."}, "notes": ["A learned potential took the relaxation's first steps, and DFT finished it. No distortion of lower symmetry was looked for, except any that an order of spins or orbitals brings, so the crystal may be unstable against one.", "The values with spin–orbit coupling rest on a further run, with no atom moved. All the others leave it out.", "The hull is built from a list of measured and predicted phases of these elements, in the same method. Most of those were relaxed by a learned potential and then loosely by DFT, which in a few left the potential's cell as it was.", "The formation energy is relative to bcc Fr (a calculated form, as the solid has never been made), fcc Al and O₂ molecules.", "Nearly all the compounds of Fr from which the hull is built are copies of like elements' compounds, so a missing competing phase is likelier than usual.", "Francium has no stable isotope, so this crystal is radioactive.", "The gap in r²SCAN is typically 20 to 30% too narrow, by our tests."], "structure": {"origin_choice": 2, "cell": {"a": 8.198}, "sites": [["Fr", "8a", 0.125, 0.125, 0.125], ["Al", "8b", 0.375, 0.375, 0.375], ["O", "16d", 0.5, 0.5, 0.5]], "relaxed_in": "r²SCAN", "before_relaxation": {"source": "a guess, made by putting other elements into another crystal's structure, with its cell estimated from like compounds, by learned potentials and a fit to DFT's volumes", "space_group": "Fd-3m", "origin_choice": 2, "cell": {"a": 8.244}, "sites": [["Fr", "8a", 0.125, 0.125, 0.125], ["Al", "8b", 0.375, 0.375, 0.375], ["O", "16d", 0.5, 0.5, 0.5]]}}, "values": {"formation_energy_eV_per_atom": -2.696, "energy_above_hull_meV_per_atom": 0, "band_gap_eV": 4.88, "gap_is_direct": false, "least_direct_gap_eV": 4.9, "density_g_per_cm3": 6.8, "volume_Å3_per_atom": 17.22, "magnetic_order": "none", "formation_energy_with_spin_orbit_eV_per_atom": -2.698, "band_gap_with_spin_orbit_eV": 4.91, "least_direct_gap_with_spin_orbit_eV": 4.91, "dimensions_of_bonding": 3, "is_polar": false, "nearest_neighbours_Å": {"Al–O": 1.77, "Fr–O": 3.4}, "neighbours": {"Fr": "12 O at 3.40 Å", "Al": "4 O at 1.77 Å [AlO₄ tetrahedron]", "O": "2 Al at 1.77 Å (180° apart) and 6 Fr at 3.40 Å"}, "shortest_distances_of_other_pairs_Å": {"Fr–Fr": 3.55, "Fr–Al": 3.55, "Al–Al": 3.55}, "lowest_mixture_of_other_formulas": [{"formula": "Fr3AlO3", "space_group": "P2_1/c", "share_of_atoms": 0.583, "formation_energy_eV_per_atom": -2.011, "structure_is_by_analogy": true}, {"formula": "Al2O3", "space_group": "R-3c", "share_of_atoms": 0.417, "formation_energy_eV_per_atom": -3.308, "structure_is_from": "the Materials Project"}], "energy_above_that_mixture_meV_per_atom": -145}, "notes_on_the_results": {"notes": ["Through its 4 O, Al shares corners with 4 Al (Al–O–Al 180°). That count leaves out Fr.", "No other structure of this formula was found to lie lower.", "The relaxed crystal is itself among the listed phases, one built by analogy with a form of CsAlO₂.", "No moments survive from a start with parallel spins.", "The band gap is indirect, from L to Γ. The least direct gap lies at Γ."]}, "run_times": {"relaxation_and_ground_state": ["The learned potential PET-MAD, first guess at the structure, which DFT may not use (8 atoms): 17 s on 4 vCPUs (AMD EPYC).", "r²SCAN single point, 3 runs (8 atoms): from 3 s (4×4×4 k-mesh) to 9 s (4×4×4 k-mesh, spin-polarised) on 4 vCPUs (Intel Xeon), summing to 16 s.", "r²SCAN relaxation (8 atoms, 4×4×4 k-mesh, 4 steps): 14 s on 4 vCPUs (Intel Xeon).", "r²SCAN single point with band energies, 2 runs (8 atoms, 4×4×4 k-mesh): 4 s (bands at 13 k-points) and 9 s (bands at 33 k-points) on 4 vCPUs (Intel Xeon).", "r²SCAN+SOC single point with band energies (8 atoms, 4×4×4 k-mesh, bands at 7 k-points): 19 s on 4 vCPUs (Intel Xeon).", "Together these used 5.3 vCPU-minutes."]}}